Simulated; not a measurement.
{"formula": "RbBr6Cl", "space_group": "P1", "property": "Bader charges", "method": {"name": "r²SCAN+rVV10, with Bader's analysis of the density", "program": "our DFT code", "known_error": "In our tests on over 100 crystals, our DFT code's and VASP's mean charges of an element differed by 0.01 e in the median, and by about 0.3 e at most, in perchlorates, where our DFT code's match a calculation with all the electrons."}, "notes": ["Sites are numbered by element in the order of the structure's list, and are given only where an element's atoms differ by 0.05 e or more.", "A Bader charge is not an oxidation state: in a salt it's usually smaller, and in an alloy it also counts how the atoms share the space.", "Our own script averages the atoms' charges, and gives any maximum of the density on a bond between two like atoms of a non-metal or metalloid to those atoms.", "The remaining notes are on the crystal's structure and ground state.", "The gap of a halide in r²SCAN+rVV10 is typically 25 to 35% too narrow, by our tests."], "caution": "The crystal's structure or ground state is in some doubt; see the notes after the results.", "structure": {"cell": {"a": 5.759, "b": 7.668, "c": 7.479, "alpha": 113.29, "beta": 90.96, "gamma": 106.7}, "sites": [["Rb", "1a", 0, 0, 0], ["Br", "1a", 0.2835, 0.742, 0.1617], ["Br", "1a", 0.8702, 0.5266, 1.0246], ["Br", "1a", 0.4868, -0.0316, 0.7226], ["Br", "1a", 0.5722, 0.642, 0.5781], ["Br", "1a", 0.6679, 1.1828, 0.3574], ["Br", "1a", 1.0907, 0.3982, 0.4654], ["Cl", "1a", 0.4091, 0.2932, 0.8657]], "relaxed_in": "r²SCAN+rVV10", "starting_structure": "a calculated one from the Open Quantum Materials Database"}, "values": {"mean_charges_e": {"Rb": 0.87, "Br": -0.08, "Cl": -0.37}, "charges_of_unlike_sites_e": {"Br1": -0.17, "Br2": 0.01, "Br3": 0.02, "Br4": -0.15, "Br5": -0.19, "Br6": -0.01}, "mean_basin_volumes_Å3": {"Rb": 28.9, "Br": 35.8, "Cl": 31.0}}, "ground_state": {"method": "r²SCAN+rVV10", "program": "our DFT code", "energy_above_hull_meV_per_atom": 59, "magnetic_order": "none"}, "notes_on_the_results": {"notes": ["The basins leave out 4% of the cell, where the density is under 0.001 electrons per bohr³.", "The remaining notes are on the crystal's structure and ground state.", "The crystal's relaxation moved far from the starting structure."]}, "run_times": {"this_property": ["Our DFT code, r²SCAN+rVV10 single point with Bader charges (8 atoms, 150 k-points): 22 s on 16 vCPUs (Intel Xeon)."]}}